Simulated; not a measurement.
{"material": "amorphous Ho₀.₆Al₀.₄O₁.₅ on 3C-SiC", "family": "amorphous insulators on silicon, germanium and other cubic channels", "design": {"channel": "3C-SiC", "host": "Ho", "guest": "Al", "share": 0.4, "nitrogen": 0}, "what": "one periodic stack of amorphous Ho₀.₆Al₀.₄O₁.₅ and 3C-SiC(001), with two interfaces", "formula": "Al14Ho20C60O71Si70", "method": "A stack is periodic, with two abrupt interfaces on 3C-SiC(001), and has no native oxide, interlayer, hydrogen or fixed charge. Both of the channel's faces end in Si. The insulator has just enough extra anions to take the electrons of the faces' cut bonds. The insulator was melted and quenched between the faces by the learned potential PET-MAD, with every mass set to 25 u, under restraints that keep the channel whole, its back bonds free of anions, the anions apart and the film unpolarised. Then r²SCAN relaxed it for up to about eight steps at one k-point, with the channel's inner planes held, and lined up the two sides by the potentials at their atoms. The insulator's edges are medians over 6 cells of the glass alone, which PET-MAD quenched and r²SCAN relaxed. They are from PBE0 with 1/ε∞ of exact exchange, in one snapshot of PET-MAD's zero-point and 300 K vibrations. The channel's edges are HSE06's at r²SCAN's lattice, with the valence edge raised as spin–orbit coupling raises r²SCAN's. The code is our DFT code, but for the channel's lattice and spin–orbit shift and the glass's ε∞, which are VASP's.", "check_against_measurements": {"summary": "This method failed its check, against internal photoemission from one group on 12 channels and photoemission from seven groups on silicon. Between channels, a change in the insulator's conduction edge over the channel's valence edge was 0.68 eV off (root mean square), where 0.5 was allowed and predicting no change gives 0.70. A change of insulator was 0.69 eV off for electrons, against 0.64, and 0.87 for holes, against 0.92. Without silica, both were about twice as far off as predicting no change. Against internal photoemission, the conduction edges of insulators other than silica lay 0.5 eV too low on silicon, on average, and 0.5 eV too high on germanium. Barriers for holes were 0.7 eV too high on average, and Al₂O₃'s and HfO₂'s on silicon 0.9 to 2.3 eV too high. Nine of the alloy channels weren't compared, SiGe among them. The channel's gap, which the barrier for electrons subtracts, is unchecked, as are the density, the permittivity and the bonds.", "properties": {}}, "known_limit": "Where our DFT code holds a lanthanide's 4f shell in the core, it uses pslibrary's PAW files with an added f projector. That projector was set by agreement with VASP, so a repeat in VASP isn't wholly independent.", "caveats": ["The potential feels no long-range field, and it sets where the ions near the interface end up, and so the interface's dipole. Melting eight pairs again in r²SCAN moved their mean barriers by up to 0.7 eV, and the standard errors leave that out.", "A stack has a gap if r²SCAN gives it over 0.3 eV at its one k-point. The others are averaged in, and the mean is unsound if they are the majority.", "The learned potential treated Ho as Y. DFT has Ho with its 4f shell in the core, so the edges leave out any 4f levels.", "By our own rule, a cell is partly crystallised if its cations' strongest Bragg peak is over half a perfect crystal's. Glassy ones have 0.15 to 0.4 of it, and some lie between.", "The hybrid's gaps of these glasses can miss those of real films by about 2 eV either way. Silica's is 9.9 eV against a measured 8.9 (Afanas'ev and Stesmans, 2000)."], "this_stack": {"electron_barrier_ev": 3.265, "hole_barrier_ev": 0.656, "r2scan_gap_at_one_k_point_ev": 2.064}, "mean_of_all_stacks": {"electron_barrier_ev": 2.908, "hole_barrier_ev": 1.012, "percent_with_a_gap": 100.0}, "partly_crystallised": false, "strongest_bragg_peak_of_the_cations": 0.378, "mean_atom_of_the_channel_faces": {"bonds_to_insulator_anions": 2.0, "bonds_to_insulator_cations": 0.0, "bonds_along_the_face": 0.0, "share_with_under_four_bonds": 0.0}, "largest_force_left_ev_angstrom": 0.046, "quench_ps": 13.8, "structure_from_learned_potential": {"lattice_angstrom": [[8.708, 4.354, 0.0], [-4.354, 8.708, 0.0], [0.0, 0.0, 29.287]], "sites_fractional": [["Si", 0.9678, 0.9867, 0.4547], ["Si", 0.3221, 0.1028, 0.4478], ["Si", 0.221, 0.3988, 0.4489], ["Si", 0.5045, 0.5017, 0.4351], ["Si", 0.4117, 0.8046, 0.4403], ["Si", 0.6831, 0.8978, 0.4395], ["Si", 0.5995, 0.2001, 0.4392], ["Si", 0.8721, 0.3046, 0.4542], ["Si", 0.7714, 0.6045, 0.451], ["Si", 0.1286, 0.7062, 0.4503], ["C", 0.2533, 0.2477, 0.4113], ["C", 0.3524, 0.9547, 0.4077], ["C", 0.4519, 0.6543, 0.404], ["C", 0.5501, 0.348, 0.4037], ["C", 0.646, 0.0496, 0.4046], ["C", 0.7448, 0.7475, 0.408], ["C", 0.8456, 0.4551, 0.4136], ["C", 0.9474, 0.1511, 0.4167], ["C", 0.0479, 0.8495, 0.4145], ["C", 0.1527, 0.5483, 0.4129], ["Si", 0.0977, 0.1988, 0.375], ["Si", 0.1969, 0.9027, 0.373], ["Si", 0.2975, 0.5999, 0.3707], ["Si", 0.3973, 0.2982, 0.3698], ["Si", 0.4979, 0.0005, 0.3689], ["Si", 0.6018, 0.7006, 0.3687], ["Si", 0.7043, 0.4016, 0.3707], ["Si", 0.8027, 0.1008, 0.3721], ["Si", 0.9008, 0.7976, 0.373], ["Si", 0.9986, 0.5005, 0.3747], ["C", 0.15, 0.05, 0.3345], ["C", 0.45, 0.15, 0.3345], ["C", 0.35, 0.45, 0.3345], ["C", 0.65, 0.55, 0.3345], ["C", 0.55, 0.85, 0.3345], ["C", 0.85, 0.95, 0.3345], ["C", 0.75, 0.25, 0.3345], ["C", 0.05, 0.35, 0.3345], ["C", 0.95, 0.65, 0.3345], ["C", 0.25, 0.75, 0.3345], ["Si", 0.0, 0.0, 0.2973], ["Si", 0.3, 0.1, 0.2973], ["Si", 0.2, 0.4, 0.2973], ["Si", 0.5, 0.5, 0.2973], ["Si", 0.4, 0.8, 0.2973], ["Si", 0.7, 0.9, 0.2973], ["Si", 0.6, 0.2, 0.2973], ["Si", 0.9, 0.3, 0.2973], ["Si", 0.8, 0.6, 0.2973], ["Si", 0.1, 0.7, 0.2973], ["C", 0.25, 0.25, 0.2602], ["C", 0.35, 0.95, 0.2602], ["C", 0.45, 0.65, 0.2602], ["C", 0.55, 0.35, 0.2602], ["C", 0.65, 0.05, 0.2602], ["C", 0.75, 0.75, 0.2602], ["C", 0.85, 0.45, 0.2602], ["C", 0.95, 0.15, 0.2602], ["C", 0.05, 0.85, 0.2602], ["C", 0.15, 0.55, 0.2602], ["Si", 0.1, 0.2, 0.223], ["Si", 0.2, 0.9, 0.223], ["Si", 0.3, 0.6, 0.223], ["Si", 0.4, 0.3, 0.223], ["Si", 0.5, 1.0, 0.223], ["Si", 0.6, 0.7, 0.223], ["Si", 0.7, 0.4, 0.223], ["Si", 0.8, 0.1, 0.223], ["Si", 0.9, 0.8, 0.223], ["Si", 1.0, 0.5, 0.223], ["C", 0.15, 0.05, 0.1858], ["C", 0.45, 0.15, 0.1858], ["C", 0.35, 0.45, 0.1858], ["C", 0.65, 0.55, 0.1858], ["C", 0.55, 0.85, 0.1858], ["C", 0.85, 0.95, 0.1858], ["C", 0.75, 0.25, 0.1858], ["C", 0.05, 0.35, 0.1858], ["C", 0.95, 0.65, 0.1858], ["C", 0.25, 0.75, 0.1858], ["Si", 0.0, 0.0, 0.1487], ["Si", 0.3, 0.1, 0.1487], ["Si", 0.2, 0.4, 0.1487], ["Si", 0.5, 0.5, 0.1487], ["Si", 0.4, 0.8, 0.1487], ["Si", 0.7, 0.9, 0.1487], ["Si", 0.6, 0.2, 0.1487], ["Si", 0.9, 0.3, 0.1487], ["Si", 0.8, 0.6, 0.1487], ["Si", 0.1, 0.7, 0.1487], ["C", 0.25, 0.25, 0.1115], ["C", 0.35, 0.95, 0.1115], ["C", 0.45, 0.65, 0.1115], ["C", 0.55, 0.35, 0.1115], ["C", 0.65, 0.05, 0.1115], ["C", 0.75, 0.75, 0.1115], ["C", 0.85, 0.45, 0.1115], ["C", 0.95, 0.15, 0.1115], ["C", 0.05, 0.85, 0.1115], ["C", 0.15, 0.55, 0.1115], ["Si", 0.1024, 0.2027, 0.0726], ["Si", 0.2008, 0.9023, 0.0767], ["Si", 0.2993, 0.5987, 0.0753], ["Si", 0.3994, 0.3018, 0.0719], ["Si", 0.4999, 0.0032, 0.0765], ["Si", 0.6002, 0.6973, 0.0755], ["Si", 0.7001, 0.3994, 0.071], ["Si", 0.801, 0.1033, 0.0749], ["Si", 0.8989, 0.7988, 0.0767], ["Si", 0.9964, 0.4982, 0.073], ["C", 0.1571, 0.0482, 0.0371], ["C", 0.4521, 0.1468, 0.0362], ["C", 0.3458, 0.4569, 0.0328], ["C", 0.6447, 0.5516, 0.0331], ["C", 0.5523, 0.8522, 0.0423], ["C", 0.8533, 0.9497, 0.0413], ["C", 0.7543, 0.2478, 0.0321], ["C", 0.0489, 0.3519, 0.031], ["C", 0.9421, 0.6518, 0.0379], ["C", 0.2484, 0.7523, 0.041], ["Si", 0.0046, 0.988, 0.0057], ["Si", 0.3121, 0.0772, 0.9986], ["Si", 0.1877, 0.4353, 0.9942], ["Si", 0.4859, 0.5289, 0.9943], ["Si", 0.4017, 0.805, 0.0086], ["Si", 0.7017, 0.9026, 0.0072], ["Si", 0.6053, 0.1772, 0.9974], ["Si", 0.9113, 0.2714, 0.9922], ["Si", 0.7899, 0.6211, 0.9975], ["Si", 0.0946, 0.7126, 0.0064], ["Al", 0.0259, 0.869, 0.6451], ["O", 0.8229, 0.6625, 0.4986], ["O", 0.443, 0.5759, 0.7297], ["O", 0.0182, 0.9877, 0.5071], ["O", 0.307, 0.1495, 0.9499], ["Al", 0.5278, 0.715, 0.6], ["O", 0.0193, 0.0393, 0.6646], ["O", 0.965, 0.1167, 0.974], ["O", 0.9121, 0.5249, 0.6208], ["Ho", 0.4164, 0.06, 0.5544], ["O", 0.3731, 0.2796, 0.8736], ["O", 0.1967, 0.7513, 0.7912], ["O", 0.9296, 0.3556, 0.5028], ["O", 0.0702, 0.4086, 0.7974], ["Ho", 0.5157, 0.9505, 0.7838], ["O", 0.3276, 0.901, 0.7262], ["O", 0.3869, 0.3569, 0.783], ["O", 0.7316, 0.0499, 0.6736], ["O", 0.4916, 0.5348, 0.5951], ["O", 0.2795, 0.0509, 0.8005], ["O", 0.2111, 0.0418, 0.5837], ["O", 0.3731, 0.4629, 0.4661], ["O", 0.6568, 0.0297, 0.976], ["Ho", 0.2494, 0.5391, 0.7661], ["O", 0.4878, 0.7577, 0.6577], ["O", 0.2189, 0.3737, 0.9449], ["O", 0.9033, 0.2787, 0.7226], ["O", 0.9605, 0.5547, 0.8774], ["Ho", 0.5234, 0.6598, 0.8888], ["Al", 0.2442, 0.7514, 0.8488], ["Ho", 0.8754, 0.2143, 0.6474], ["Ho", 0.1474, 0.4155, 0.8697], ["O", 0.9784, 0.8226, 0.5883], ["Al", 0.3353, 0.1937, 0.7653], ["O", 0.1286, 0.8483, 0.8807], ["Ho", 0.0174, 0.1876, 0.7815], ["O", 0.192, 0.204, 0.7307], ["O", 0.69, 0.4046, 0.7752], ["Al", 0.3958, 0.3086, 0.9315], ["O", 0.2548, 0.0606, 0.4949], ["Al", 0.8186, 0.4483, 0.8955], ["O", 0.708, 0.7336, 0.599], ["Al", 0.5889, 0.0874, 0.6415], ["O", 0.3522, 0.9273, 0.9762], ["O", 0.0831, 0.2994, 0.6178], ["Al", 0.7146, 0.9764, 0.856], ["O", 0.2834, 0.7574, 0.4716], ["Al", 0.193, 0.9136, 0.7656], ["O", 0.4035, 0.8386, 0.8543], ["Ho", 0.2176, 0.1622, 0.6569], ["Ho", 0.3013, 0.0521, 0.8767], ["O", 0.8053, 0.9471, 0.473], ["O", 0.6037, 0.2748, 0.6458], ["O", 0.0263, 0.9701, 0.761], ["O", 0.6159, 0.0324, 0.5842], ["Al", 0.5667, 0.6821, 0.7069], ["Ho", 0.5905, 0.3028, 0.8349], ["O", 0.5472, 0.8537, 0.4701], ["Ho", 0.9218, 0.7739, 0.8997], ["O", 0.7248, 0.2407, 0.4716], ["O", 0.471, 0.156, 0.4713], ["Al", 0.9242, 0.1748, 0.8933], ["Ho", 0.182, 0.8217, 0.5566], ["O", 0.086, 0.5499, 0.7152], ["O", 0.4145, 0.0354, 0.6475], ["O", 0.088, 0.1845, 0.8671], ["O", 0.7518, 0.7757, 0.9757], ["O", 0.8854, 0.1266, 0.5781], ["O", 0.4595, 0.6896, 0.9745], ["Ho", 0.952, 0.5491, 0.5466], ["O", 0.1369, 0.587, 0.9742], ["O", 0.6344, 0.8105, 0.7404], ["O", 0.0424, 0.8473, 0.9758], ["O", 0.6522, 0.4905, 0.8732], ["O", 0.6242, 0.5398, 0.4701], ["O", 0.4118, 0.8067, 0.5646], ["O", 0.1797, 0.3606, 0.5006], ["O", 0.7024, 0.5705, 0.6881], ["Ho", 0.0764, 0.1829, 0.5465], ["O", 0.5007, 0.1471, 0.747], ["Ho", 0.8922, 0.4792, 0.7496], ["O", 0.7032, 0.7979, 0.872], ["O", 0.2999, 0.5808, 0.8564], ["Ho", 0.5477, 0.3728, 0.7228], ["O", 0.8094, 0.549, 0.95], ["O", 0.1736, 0.5825, 0.5752], ["O", 0.5559, 0.0705, 0.8536], ["Al", 0.3514, 0.8713, 0.6682], ["Ho", 0.1396, 0.5084, 0.6465], ["O", 0.3383, 0.374, 0.661], ["Ho", 0.8246, 0.9332, 0.7278], ["O", 0.074, 0.6793, 0.5004], ["Al", 0.8046, 0.6522, 0.6442], ["O", 0.9009, 0.7748, 0.6763], ["O", 0.8586, 0.0085, 0.8913], ["O", 0.3967, 0.2863, 0.5715], ["O", 0.4661, 0.4779, 0.9425], ["O", 0.8983, 0.3156, 0.9382], ["Al", 0.4702, 0.3691, 0.6198], ["O", 0.1982, 0.8074, 0.6437], ["Ho", 0.8061, 0.9321, 0.5575], ["Ho", 0.3401, 0.486, 0.5413], ["O", 0.8199, 0.2854, 0.8597], ["O", 0.747, 0.0001, 0.7964], ["O", 0.561, 0.258, 0.9535]]}, "structure_after_r2scan": {"lattice_angstrom": [[8.708, 4.354, 0.0], [-4.354, 8.708, 0.0], [0.0, 0.0, 29.287]], "sites_fractional": [["Si", 0.9707, 0.9845, 0.4543], ["Si", 0.3238, 0.1019, 0.4481], ["Si", 0.2219, 0.3952, 0.4492], ["Si", 0.5051, 0.503, 0.4366], ["Si", 0.4111, 0.8051, 0.4403], ["Si", 0.6837, 0.8992, 0.4398], ["Si", 0.6014, 0.2014, 0.4394], ["Si", 0.8755, 0.3063, 0.4547], ["Si", 0.7746, 0.606, 0.4512], ["Si", 0.1287, 0.7025, 0.4513], ["C", 0.2554, 0.2468, 0.4108], ["C", 0.3532, 0.9547, 0.4073], ["C", 0.4521, 0.6541, 0.4044], ["C", 0.5504, 0.3498, 0.4042], ["C", 0.6469, 0.0506, 0.4046], ["C", 0.7446, 0.7485, 0.408], ["C", 0.847, 0.4558, 0.4135], ["C", 0.9495, 0.1508, 0.4168], ["C", 0.048, 0.8466, 0.4145], ["C", 0.1538, 0.5463, 0.413], ["Si", 0.0988, 0.1987, 0.3752], ["Si", 0.1972, 0.902, 0.3733], ["Si", 0.298, 0.5993, 0.3712], ["Si", 0.3986, 0.2986, 0.3702], ["Si", 0.4986, 0.0011, 0.3691], ["Si", 0.6017, 0.7005, 0.3691], ["Si", 0.7047, 0.4022, 0.3713], ["Si", 0.8037, 0.1011, 0.3725], ["Si", 0.9007, 0.7974, 0.3733], ["Si", 0.9994, 0.5003, 0.375], ["C", 0.15, 0.05, 0.3345], ["C", 0.45, 0.15, 0.3345], ["C", 0.35, 0.45, 0.3345], ["C", 0.65, 0.55, 0.3345], ["C", 0.55, 0.85, 0.3345], ["C", 0.85, 0.95, 0.3345], ["C", 0.75, 0.25, 0.3345], ["C", 0.05, 0.35, 0.3345], ["C", 0.95, 0.65, 0.3345], ["C", 0.25, 0.75, 0.3345], ["Si", 0.0, 0.0, 0.2973], ["Si", 0.3, 0.1, 0.2973], ["Si", 0.2, 0.4, 0.2973], ["Si", 0.5, 0.5, 0.2973], ["Si", 0.4, 0.8, 0.2973], ["Si", 0.7, 0.9, 0.2973], ["Si", 0.6, 0.2, 0.2973], ["Si", 0.9, 0.3, 0.2973], ["Si", 0.8, 0.6, 0.2973], ["Si", 0.1, 0.7, 0.2973], ["C", 0.25, 0.25, 0.2602], ["C", 0.35, 0.95, 0.2602], ["C", 0.45, 0.65, 0.2602], ["C", 0.55, 0.35, 0.2602], ["C", 0.65, 0.05, 0.2602], ["C", 0.75, 0.75, 0.2602], ["C", 0.85, 0.45, 0.2602], ["C", 0.95, 0.15, 0.2602], ["C", 0.05, 0.85, 0.2602], ["C", 0.15, 0.55, 0.2602], ["Si", 0.1, 0.2, 0.223], ["Si", 0.2, 0.9, 0.223], ["Si", 0.3, 0.6, 0.223], ["Si", 0.4, 0.3, 0.223], ["Si", 0.5, 1.0, 0.223], ["Si", 0.6, 0.7, 0.223], ["Si", 0.7, 0.4, 0.223], ["Si", 0.8, 0.1, 0.223], ["Si", 0.9, 0.8, 0.223], ["Si", 1.0, 0.5, 0.223], ["C", 0.15, 0.05, 0.1858], ["C", 0.45, 0.15, 0.1858], ["C", 0.35, 0.45, 0.1858], ["C", 0.65, 0.55, 0.1858], ["C", 0.55, 0.85, 0.1858], ["C", 0.85, 0.95, 0.1858], ["C", 0.75, 0.25, 0.1858], ["C", 0.05, 0.35, 0.1858], ["C", 0.95, 0.65, 0.1858], ["C", 0.25, 0.75, 0.1858], ["Si", 0.0, 0.0, 0.1487], ["Si", 0.3, 0.1, 0.1487], ["Si", 0.2, 0.4, 0.1487], ["Si", 0.5, 0.5, 0.1487], ["Si", 0.4, 0.8, 0.1487], ["Si", 0.7, 0.9, 0.1487], ["Si", 0.6, 0.2, 0.1487], ["Si", 0.9, 0.3, 0.1487], ["Si", 0.8, 0.6, 0.1487], ["Si", 0.1, 0.7, 0.1487], ["C", 0.25, 0.25, 0.1115], ["C", 0.35, 0.95, 0.1115], ["C", 0.45, 0.65, 0.1115], ["C", 0.55, 0.35, 0.1115], ["C", 0.65, 0.05, 0.1115], ["C", 0.75, 0.75, 0.1115], ["C", 0.85, 0.45, 0.1115], ["C", 0.95, 0.15, 0.1115], ["C", 0.05, 0.85, 0.1115], ["C", 0.15, 0.55, 0.1115], ["Si", 0.1024, 0.2017, 0.0721], ["Si", 0.2013, 0.9017, 0.0762], ["Si", 0.2993, 0.5979, 0.0749], ["Si", 0.3995, 0.301, 0.0716], ["Si", 0.4999, 0.0027, 0.076], ["Si", 0.6001, 0.6969, 0.0752], ["Si", 0.7003, 0.3985, 0.0708], ["Si", 0.8013, 0.1023, 0.0743], ["Si", 0.8988, 0.7978, 0.0763], ["Si", 0.9969, 0.4974, 0.0725], ["C", 0.1569, 0.047, 0.0367], ["C", 0.4515, 0.1462, 0.0359], ["C", 0.346, 0.4555, 0.0329], ["C", 0.6446, 0.5505, 0.0334], ["C", 0.552, 0.8512, 0.0421], ["C", 0.8531, 0.948, 0.0411], ["C", 0.7545, 0.247, 0.0319], ["C", 0.0491, 0.3503, 0.0307], ["C", 0.9424, 0.6506, 0.0376], ["C", 0.2485, 0.7511, 0.0409], ["Si", 0.0042, 0.986, 0.0053], ["Si", 0.3117, 0.0763, 0.9975], ["Si", 0.1887, 0.432, 0.9936], ["Si", 0.4864, 0.5262, 0.9943], ["Si", 0.4018, 0.8034, 0.0081], ["Si", 0.7018, 0.9004, 0.0068], ["Si", 0.6055, 0.1762, 0.9971], ["Si", 0.9116, 0.2702, 0.9915], ["Si", 0.7895, 0.6177, 0.9974], ["Si", 0.0952, 0.7104, 0.0059], ["Al", 0.0375, 0.8436, 0.6446], ["O", 0.8314, 0.6653, 0.4979], ["O", 0.4522, 0.5534, 0.7283], ["O", 0.0233, 0.9774, 0.5061], ["O", 0.3096, 0.146, 0.9483], ["Al", 0.5425, 0.6851, 0.5978], ["O", 0.0375, 0.0145, 0.6635], ["O", 0.9638, 0.1144, 0.974], ["O", 0.9283, 0.5013, 0.6226], ["Ho", 0.4261, 0.0321, 0.5537], ["O", 0.3803, 0.271, 0.8723], ["O", 0.2181, 0.7367, 0.7879], ["O", 0.9337, 0.3592, 0.5029], ["O", 0.0763, 0.3939, 0.7965], ["Ho", 0.5237, 0.9349, 0.7805], ["O", 0.3311, 0.8935, 0.7206], ["O", 0.402, 0.337, 0.7808], ["O", 0.748, 0.0224, 0.6707], ["O", 0.5041, 0.5055, 0.5924], ["O", 0.2884, 0.0355, 0.7982], ["O", 0.2209, 0.0134, 0.5827], ["O", 0.3724, 0.4649, 0.4674], ["O", 0.6568, 0.0282, 0.976], ["Ho", 0.2609, 0.5195, 0.7661], ["O", 0.4994, 0.7307, 0.6554], ["O", 0.2216, 0.3709, 0.9443], ["O", 0.918, 0.2536, 0.7225], ["O", 0.9575, 0.543, 0.8772], ["Ho", 0.5235, 0.6514, 0.8892], ["Al", 0.2454, 0.7372, 0.8473], ["Ho", 0.8951, 0.1861, 0.6477], ["Ho", 0.1407, 0.4067, 0.869], ["O", 0.9882, 0.7962, 0.5875], ["Al", 0.3488, 0.1757, 0.7623], ["O", 0.1189, 0.8234, 0.877], ["Ho", 0.0394, 0.1695, 0.7798], ["O", 0.2044, 0.1875, 0.7287], ["O", 0.7007, 0.3841, 0.7731], ["Al", 0.3977, 0.3061, 0.9301], ["O", 0.2598, 0.0563, 0.4954], ["Al", 0.8147, 0.4386, 0.8955], ["O", 0.7239, 0.7001, 0.5974], ["Al", 0.6067, 0.0623, 0.638], ["O", 0.3517, 0.9254, 0.9761], ["O", 0.0997, 0.2709, 0.6186], ["Al", 0.7133, 0.9626, 0.8554], ["O", 0.2815, 0.7612, 0.4712], ["Al", 0.2019, 0.8974, 0.7622], ["O", 0.4018, 0.8264, 0.8573], ["Ho", 0.2357, 0.1343, 0.656], ["Ho", 0.3209, 0.0475, 0.8739], ["O", 0.8074, 0.9478, 0.4726], ["O", 0.6195, 0.2489, 0.6439], ["O", 0.0335, 0.9516, 0.7604], ["O", 0.631, 0.0078, 0.5804], ["Al", 0.5761, 0.6594, 0.7057], ["Ho", 0.5946, 0.2963, 0.833], ["O", 0.5466, 0.8557, 0.47], ["Ho", 0.9206, 0.7616, 0.899], ["O", 0.7273, 0.243, 0.4714], ["O", 0.4728, 0.156, 0.4709], ["Al", 0.9243, 0.1651, 0.8914], ["Ho", 0.1964, 0.7921, 0.5583], ["O", 0.1006, 0.5245, 0.7144], ["O", 0.4311, 0.0089, 0.642], ["O", 0.0881, 0.1763, 0.8649], ["O", 0.7514, 0.7721, 0.9758], ["O", 0.9012, 0.104, 0.5781], ["O", 0.4591, 0.6865, 0.9746], ["Ho", 0.952, 0.5468, 0.5486], ["O", 0.1369, 0.5839, 0.9741], ["O", 0.6389, 0.7934, 0.7378], ["O", 0.0429, 0.8452, 0.9754], ["O", 0.6495, 0.4817, 0.8718], ["O", 0.6273, 0.5425, 0.4704], ["O", 0.4243, 0.7794, 0.5637], ["O", 0.1846, 0.3416, 0.4996], ["O", 0.7132, 0.5479, 0.6881], ["Ho", 0.0925, 0.1622, 0.5472], ["O", 0.5112, 0.1262, 0.7427], ["Ho", 0.9041, 0.4543, 0.7475], ["O", 0.7007, 0.7863, 0.8733], ["O", 0.2978, 0.5643, 0.854], ["Ho", 0.5592, 0.3518, 0.7205], ["O", 0.8046, 0.5426, 0.95], ["O", 0.18, 0.5566, 0.5753], ["O", 0.555, 0.0587, 0.851], ["Al", 0.3642, 0.8471, 0.6642], ["Ho", 0.1522, 0.4774, 0.6463], ["O", 0.3542, 0.3467, 0.6597], ["Ho", 0.8322, 0.9123, 0.7276], ["O", 0.0833, 0.6626, 0.5015], ["Al", 0.818, 0.6279, 0.6449], ["O", 0.9113, 0.7537, 0.6768], ["O", 0.8569, 0.9992, 0.8905], ["O", 0.4039, 0.2564, 0.571], ["O", 0.4671, 0.4751, 0.9425], ["O", 0.9022, 0.3126, 0.9373], ["Al", 0.4845, 0.3406, 0.6181], ["O", 0.2098, 0.7805, 0.6409], ["Ho", 0.8227, 0.9137, 0.5551], ["Ho", 0.3429, 0.4546, 0.5424], ["O", 0.8141, 0.2755, 0.8607], ["O", 0.7463, 0.9745, 0.7957], ["O", 0.5626, 0.2563, 0.953]]}, "definitions": "The barrier for holes is the channel's valence edge less the insulator's, and that for electrons is the insulator's conduction edge less the channel's. By our own rule, the glass's valence edge passes over one filled level for every 20 anions, which in oxides usually puts it 0.2 to 0.7 eV under the highest, and with nitrogen can put it further. Its conduction edge passes over up to as many empty levels that are spread over fewer than ten atoms.", "run_times": ["r²SCAN and HSE06 on the channel's crystal in our DFT code (8 atoms): 9 s on 16 vCPUs (AMD EPYC).", "melt, quench and vibrations of the glass with PET-MAD, 6 runs (105 atoms): 2,509 to 5,559 s each on 4 vCPUs (AMD EPYC).", "r²SCAN relaxation of the glass in our DFT code, 6 runs (105 atoms): 148 to 268 s each on 16 vCPUs (AMD EPYC, Intel Xeon).", "levels of the glass in our DFT code, once with HSE06 and twice with dielectric-dependent PBE0, 6 runs (105 atoms): 164 to 646 s each on 16 vCPUs (AMD EPYC, Intel Xeon).", "melt and quench of the insulator on the channel with PET-MAD, 10 runs (235 atoms): 558 to 3,200 s each on 16 vCPUs (AMD EPYC, Intel Xeon).", "r²SCAN relaxation of the stack in our DFT code, 10 runs (235 atoms): 97 to 312 s each on 16 vCPUs (AMD EPYC, Intel Xeon)."]}